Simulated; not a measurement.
{"formula": "KNaMoO4", "space_group": "P2_1/m", "property": "band gap", "method": {"name": "HSE06, without phonons or spin–orbit coupling, but for the values that name the coupling", "program": "dft"}, "notes": ["HSE06's band edges were sought on its k-mesh, at points where the ground state's bands lie at or near their edges, and where its own levels pointed to a narrower gap. So a place that symmetry doesn't fix is usually taken from those bands, and is only rough.", "Coordinates of k are in the reciprocal axes of the conventional cell."], "values": {"band_gap_eV": 6.02, "gap_type": "indirect, but nearly direct", "valence_top_at": "near k = (0.33, 0, −0.11)", "conduction_bottom_at": "Γ", "least_direct_gap_eV": 6.04, "least_direct_gap_at": "Γ", "band_gap_with_spin_orbit_eV": 6.02}, "structure": {"cell": {"a": 6.032, "b": 6.127, "c": 7.078, "beta": 107.04}, "sites": [["K", "2e", 0.2249, 0.25, 0.4454], ["Na", "2e", 0.3135, 0.25, 0.9696], ["Mo", "2e", 0.77, 0.25, 0.8339], ["O", "2e", 0.9512, 0.25, 0.0787], ["O", "2e", 0.9503, 0.25, 0.6767], ["O", "4f", 0.4197, 0.5217, 0.2099]], "relaxed_in": "r²SCAN", "starting_structure": "a calculated one from the Alexandria database"}, "ground_state": {"method": "r²SCAN", "program": "dft", "energy_above_hull_meV_per_atom": 58, "band_gap_eV": 4.92, "magnetic_order": "none"}, "notes_on_the_results": {"notes": ["Spin–orbit coupling doesn't change the gap in r²SCAN on this structure, and so is taken not to change HSE06's."], "on_the_method": {"known_error": "In our tests on 35 oxides of early transition metals to which it gave over 4 eV, HSE06's gap was always wider than the measured one, mostly an edge of absorption, by 1.0 eV on average."}}, "run_times": {"this_property": ["HSE06 single point with band energies (14 atoms, 3×3×3 k-mesh, bands at 8 k-points): 13 s on 16 vCPUs (Intel Xeon).", "r²SCAN+SOC single point with band energies (14 atoms, 40 k-points, with a search for the band edges over many further k-points): 16 s on 16 vCPUs (Intel Xeon).", "Together these used 7.7 vCPU-minutes.", "Of these, the runs added for a study of the band edges with spin–orbit coupling (methods run: r²SCAN+SOC) used 4.3 vCPU-minutes.", "A calculation may also rest on runs that weren't added for it."]}}